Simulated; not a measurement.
{"material": "amorphous SiO₂/largely crystalline HfO₂ with an oxide layer of Yb", "family": "dipole layers between amorphous silica and largely crystalline hafnia", "design": {"dopant": "Yb", "codopant": null, "share": 50}, "added_cations_1e14_per_cm2": {"Yb": 7.26}, "method": "Learned potentials made this structure. NEP89 quenched the two films, and PET-MAD relaxed them, and then, with every mass set to 25 u, melted the middle of the stack at 5000 K, held it at 3200 K for 4.5 ps, cooled it to 1400 K in 9 ps and then to 100 K, and relaxed it. r²SCAN in VASP at 420 eV (PAW, Γ point, dipole correction) then relaxed it for up to 12 steps, towards 0.12 eV/Å. Atoms tagged 0 stayed where the potentials put them, and those tagged 2 moved as one body. A threshold shift is the vacuum step of a blank, which is the same stack with a layer of HfO₂, less this stack's. The learned potential is poor for open 4f shells, so it melted Lu in place of Yb, and only the DFT relaxation tells the two apart. There Yb is trivalent, with its 4f electrons held in the core, so their levels are left out of the gap. Our DFT code has no PAW file of Eu, Gd or Yb with 4f in the core, so VASP calculated these cells. The undoped ones are our DFT code's.", "check_against_measurements": "This method missed its check: for six elements, differences between mean shifts were 0.32 V off, where 0.25 was allowed and predicting no change gives 0.44. That supports a large change's direction, and not its size. The other quantities are unchecked. No measured shift was compared for Yb.", "limits": "There is no silicon channel, gate metal or fixed charge, and the layer was put at the interface by hand. The potentials have no explicit long-range electrostatics. PET-MAD's energies favour large dipoles more than r²SCAN's do, so it probably exaggerates differences between layers. The slab's free faces can set its gap. The melt's height is fixed by an assumed volume for each oxide, which the added thickness mostly repeats.", "note": "This is one small glass. Its step scatters from glass to glass by 0.6 to 1.2 V, depending on the layer, so only the mean of many is a prediction. A state's shares are of its weight inside VASP's PAW spheres, and another division would give other shares.", "zero_of_the_shifts": "The blank only adds HfO₂ to HfO₂, which should shift nothing, yet its vacuum step lies 0.26 ± 0.05 V from that of the stack with no layer, for an unknown cause. So the zero of these shifts is unsure by about that much, and those from the blank were mostly more negative than the measured ones.", "threshold_shift_of_all_cells_V": {"mean": -0.272, "standard_error": 0.088, "cells": 127, "mean_from_the_stack_with_no_layer": -0.004}, "r2SCAN": {"vacuum_step_hafnia_less_silica_eV": -3.562, "slab_gap_eV": 2.528, "highest_filled_state_shares": {"O": 0.95, "Si": 0.01, "Hf": 0.0, "Yb": 0.04}, "lowest_empty_state_shares": {"O": 0.14, "Si": 0.0, "Hf": 0.86, "Yb": 0.0}, "threshold_shift_V": 2.147, "largest_force_left_eV_per_angstrom": 0.305, "dopants": {"Yb": {"effective_coordination_number": 4.54, "oxygen_bond_angstrom": 2.161, "share_of_its_oxygens_on_Si": 0.5, "share_of_its_oxygens_on_Hf": 0.42}}, "Si_O_Si_bridges": 41, "oxygens_on_one_Si": 14, "O_O_bonds": 0}, "structure_from_the_learned_potentials": {"cell_angstrom": [10.5, 10.5, 29.0], "elements": "O O O O O Si Si O Si Si Si O Si Si O O O Si O Si Si O O Si Si Si O O O O O Si O O O O O O O O Si O O O Si O O O O O O O O Si O O O Si Si O Si Si Si O Si O Si O O O O O Hf O O O Hf O Hf O O O O O O O Hf O O O Hf Hf O O O O Hf O O O O O O Hf Hf O Hf O Hf O O Hf O O Hf Hf O O Hf O Hf O Hf O Hf O Hf O O Hf O Hf O O Hf O O O O O O O Hf Hf Yb Yb O O O O O Yb O Yb O Yb Yb O Yb O O O Yb O", "tags": "10101100000011110010110100110001001100111010000101011100101101001011011021122222121211221221222121211111111222211122211221121112221212122121121111111111111111111111", "positions_angstrom": [[9.853, 7.392, 10.709], [6.463, 9.793, 5.246], [8.456, 5.719, 12.488], [7.145, 3.904, 5.626], [7.988, 8.002, 14.832], [9.3, 0.78, 8.996], [5.062, 9.721, 6.084], [4.737, 3.018, 6.17], [2.286, 0.317, 6.163], [1.471, 7.931, 7.432], [6.609, 5.971, 8.519], [3.157, 4.156, 7.9], [4.716, 6.933, 13.019], [9.658, 5.946, 11.428], [1.207, 8.184, 9.03], [3.216, 6.676, 12.4], [5.326, 6.929, 8.144], [5.747, 4.28, 6.361], [3.949, 1.303, 11.16], [3.699, 2.698, 7.359], [0.28, 8.711, 10.282], [2.402, 2.833, 9.948], [3.79, 0.089, 5.527], [2.214, 5.471, 11.927], [8.681, 3.822, 6.194], [6.807, 9.943, 8.513], [9.805, 9.942, 9.746], [5.703, 5.632, 13.128], [4.597, 8.189, 5.974], [6.177, 4.528, 7.912], [0.676, 4.201, 8.538], [4.004, 2.505, 10.069], [8.748, 3.639, 7.814], [8.982, 10.395, 5.306], [1.095, 9.313, 11.525], [6.837, 5.862, 10.076], [1.889, 9.407, 6.875], [8.011, 6.479, 7.798], [9.719, 2.182, 9.734], [7.657, 0.781, 8.925], [2.142, 4.228, 9.18], [4.516, 2.015, 8.578], [2.477, 4.225, 12.892], [9.978, 0.842, 7.523], [9.97, 1.032, 5.907], [5.452, 10.163, 7.623], [8.366, 7.775, 5.484], [4.403, 0.978, 13.821], [2.732, 6.909, 7.18], [6.058, 2.457, 12.562], [0.962, 0.732, 5.299], [5.502, 7.94, 12.01], [4.849, 3.754, 10.553], [5.029, 1.215, 12.329], [9.45, 2.54, 5.547], [2.49, 1.681, 7.037], [7.909, 9.071, 12.426], [7.912, 9.303, 5.825], [6.534, 9.076, 11.529], [6.647, 9.087, 9.896], [9.066, 6.73, 6.538], [8.401, 9.281, 13.985], [4.341, 6.862, 6.835], [4.889, 5.607, 5.93], [7.615, 0.265, 16.494], [9.337, 5.275, 5.856], [9.743, 3.697, 9.107], [5.959, 10.486, 11.971], [0.046, 7.358, 6.868], [2.281, 5.404, 10.29], [9.405, 4.7, 10.349], [7.828, 9.237, 7.458], [9.644, 9.355, 22.214], [9.382, 4.317, 18.16], [7.43, 3.743, 14.605], [0.257, 0.605, 21.935], [6.976, 7.604, 23.305], [5.824, 2.355, 23.745], [4.385, 2.353, 22.225], [3.016, 9.346, 23.687], [1.073, 0.637, 18.03], [0.572, 5.855, 23.75], [9.488, 9.393, 20.021], [5.825, 5.858, 23.745], [6.589, 3.703, 18.602], [6.774, 5.483, 16.597], [6.976, 4.106, 23.31], [3.015, 5.85, 23.698], [4.119, 9.366, 20.095], [0.258, 4.103, 21.938], [9.641, 2.355, 22.217], [2.882, 7.53, 19.528], [2.979, 0.603, 21.74], [5.505, 4.103, 21.929], [3.016, 2.345, 23.703], [4.632, 2.365, 16.137], [9.643, 5.855, 22.213], [4.063, 2.339, 19.919], [0.572, 2.352, 23.754], [2.316, 9.587, 14.925], [1.736, 7.971, 17.612], [4.587, 7.452, 14.539], [1.484, 3.872, 17.78], [8.354, 3.79, 16.342], [0.139, 2.503, 18.196], [3.846, 0.494, 17.954], [5.156, 2.338, 18.053], [5.506, 7.601, 21.919], [4.387, 5.851, 22.224], [2.982, 7.591, 21.739], [8.263, 2.359, 23.682], [8.391, 7.539, 19.608], [1.787, 5.861, 15.612], [4.149, 5.871, 20.058], [1.724, 7.6, 23.324], [1.723, 4.1, 23.33], [8.232, 4.105, 21.726], [9.41, 5.863, 20.195], [0.309, 9.255, 18.281], [8.232, 0.609, 21.725], [6.973, 0.606, 23.308], [9.623, 5.101, 15.547], [8.143, 4.311, 19.686], [8.263, 9.356, 23.675], [2.707, 4.157, 19.517], [9.069, 2.259, 19.805], [5.311, 9.501, 18.437], [2.98, 4.093, 21.746], [0.573, 9.353, 23.752], [4.389, 9.351, 22.216], [6.977, 9.014, 19.478], [1.725, 0.601, 23.326], [9.819, 2.431, 16.415], [0.26, 7.606, 21.93], [5.533, 5.664, 18.106], [5.825, 9.355, 23.738], [8.264, 5.859, 23.677], [1.52, 2.404, 19.874], [8.234, 7.603, 21.723], [8.786, 10.483, 17.653], [6.985, 6.089, 19.437], [5.503, 0.605, 21.923], [8.052, 0.398, 19.619], [2.606, 0.677, 19.629], [0.48, 5.869, 17.327], [7.506, 6.032, 14.417], [6.246, 0.883, 19.078], [4.131, 4.212, 18.042], [1.672, 5.939, 19.346], [9.936, 9.676, 14.034], [0.576, 5.693, 12.293], [6.513, 4.467, 11.56], [7.748, 0.18, 14.844], [2.873, 7.687, 15.654], [1.626, 9.283, 19.794], [3.048, 1.044, 15.476], [1.145, 10.38, 13.309], [4.465, 7.576, 17.975], [6.184, 2.075, 14.67], [7.161, 1.848, 16.702], [1.516, 1.948, 14.443], [6.321, 9.839, 16.775], [1.08, 4.139, 14.422], [9.597, 7.599, 18.016]]}, "structure_after_r2SCAN": {"cell_angstrom": [10.5, 10.5, 29.0], "elements": "O O O O O Si Si O Si Si Si O Si Si O O O Si O Si Si O O Si Si Si O O O O O Si O O O O O O O O Si O O O Si O O O O O O O O Si O O O Si Si O Si Si Si O Si O Si O O O O O Hf O O O Hf O Hf O O O O O O O Hf O O O Hf Hf O O O O Hf O O O O O O Hf Hf O Hf O Hf O O Hf O O Hf Hf O O Hf O Hf O Hf O Hf O Hf O O Hf O Hf O O Hf O O O O O O O Hf Hf Yb Yb O O O O O Yb O Yb O Yb Yb O Yb O O O Yb O", "tags": "10101100000011110010110100110001001100111010000101011100101101001011011021122222121211221221222121211111111222211122211221121112221212122121121111111111111111111111", "positions_angstrom": [[9.877, 7.356, 10.666], [6.463, 9.793, 5.246], [8.487, 5.729, 12.438], [7.145, 3.904, 5.626], [8.084, 7.944, 14.73], [9.312, 0.749, 8.995], [5.062, 9.721, 6.084], [4.737, 3.018, 6.17], [2.286, 0.317, 6.163], [1.471, 7.931, 7.432], [6.609, 5.971, 8.519], [3.157, 4.156, 7.9], [4.8, 6.786, 12.937], [9.684, 5.917, 11.378], [1.236, 8.147, 9.019], [3.189, 6.608, 12.56], [5.326, 6.929, 8.144], [5.747, 4.28, 6.361], [3.887, 1.249, 11.103], [3.699, 2.698, 7.359], [0.302, 8.666, 10.235], [2.389, 2.866, 9.958], [3.79, 0.089, 5.527], [2.23, 5.426, 11.873], [8.681, 3.822, 6.194], [6.807, 9.943, 8.513], [9.837, 9.919, 9.751], [5.734, 5.458, 13.014], [4.597, 8.189, 5.974], [6.177, 4.528, 7.912], [0.676, 4.201, 8.538], [3.983, 2.497, 10.059], [8.748, 3.639, 7.814], [8.982, 10.395, 5.306], [1.194, 9.211, 11.444], [6.84, 5.829, 10.077], [1.889, 9.407, 6.875], [8.011, 6.479, 7.798], [9.733, 2.158, 9.731], [7.66, 0.756, 8.993], [2.148, 4.252, 9.16], [4.516, 2.015, 8.578], [2.515, 4.103, 12.718], [9.978, 0.842, 7.523], [9.97, 1.032, 5.907], [5.452, 10.163, 7.623], [8.366, 7.775, 5.484], [4.503, 0.817, 13.689], [2.732, 6.909, 7.18], [6.145, 2.243, 12.34], [0.962, 0.732, 5.299], [5.504, 7.762, 11.872], [4.856, 3.717, 10.57], [5.051, 1.042, 12.17], [9.45, 2.54, 5.547], [2.49, 1.681, 7.037], [7.905, 8.929, 12.286], [7.912, 9.303, 5.825], [6.54, 8.894, 11.384], [6.689, 8.93, 9.78], [9.066, 6.73, 6.538], [8.481, 9.17, 13.791], [4.341, 6.862, 6.835], [4.889, 5.607, 5.93], [7.754, 0.16, 16.213], [9.337, 5.275, 5.856], [9.751, 3.666, 9.086], [5.884, 10.281, 11.76], [0.046, 7.358, 6.868], [2.346, 5.451, 10.249], [9.39, 4.651, 10.342], [7.828, 9.237, 7.458], [9.776, 9.155, 21.864], [9.513, 4.101, 17.856], [7.55, 3.636, 14.323], [0.389, 0.405, 21.585], [7.108, 7.405, 22.955], [5.956, 2.155, 23.394], [4.517, 2.153, 21.875], [3.148, 9.146, 23.337], [1.234, 0.446, 17.698], [0.704, 5.655, 23.4], [9.649, 9.2, 19.693], [5.957, 5.658, 23.394], [6.668, 3.532, 18.432], [6.928, 5.269, 16.392], [7.108, 3.906, 22.96], [3.147, 5.65, 23.348], [4.256, 9.185, 19.776], [0.39, 3.903, 21.588], [9.773, 2.155, 21.867], [3.051, 7.345, 19.177], [3.111, 0.403, 21.389], [5.637, 3.903, 21.578], [3.148, 2.146, 23.353], [4.776, 2.216, 15.929], [9.775, 5.655, 21.863], [4.194, 2.129, 19.633], [0.704, 2.152, 23.404], [2.353, 9.466, 14.707], [1.921, 7.782, 17.247], [4.788, 7.334, 14.465], [1.598, 3.674, 17.486], [8.51, 3.653, 16.021], [0.261, 2.295, 17.871], [3.995, 0.301, 17.667], [5.325, 2.15, 17.805], [5.638, 7.401, 21.569], [4.519, 5.651, 21.874], [3.114, 7.391, 21.389], [8.395, 2.159, 23.332], [8.555, 7.358, 19.272], [1.914, 5.604, 15.379], [4.3, 5.666, 19.756], [1.856, 7.4, 22.974], [1.855, 3.9, 22.98], [8.364, 3.905, 21.375], [9.566, 5.68, 19.86], [0.49, 9.056, 17.924], [8.364, 0.409, 21.375], [7.105, 0.406, 22.958], [9.767, 4.969, 15.312], [8.285, 4.141, 19.364], [8.395, 9.156, 23.325], [2.827, 3.952, 19.19], [9.234, 2.054, 19.498], [5.474, 9.301, 18.13], [3.112, 3.893, 21.396], [0.705, 9.153, 23.401], [4.521, 9.151, 21.866], [7.154, 8.821, 19.124], [1.857, 0.401, 22.976], [9.95, 2.266, 16.092], [0.392, 7.406, 21.58], [5.659, 5.466, 17.874], [5.957, 9.155, 23.388], [8.396, 5.659, 23.327], [1.659, 2.196, 19.541], [8.366, 7.403, 21.373], [8.944, 10.339, 17.341], [7.159, 5.917, 19.12], [5.635, 0.405, 21.573], [8.208, 0.199, 19.287], [2.748, 0.475, 19.301], [0.62, 5.677, 17.049], [7.503, 5.995, 14.284], [6.396, 0.68, 18.818], [4.258, 4.01, 17.772], [1.85, 5.756, 19.023], [10.016, 9.569, 13.827], [0.607, 5.637, 12.233], [6.614, 4.319, 11.446], [7.84, 0.109, 14.566], [2.844, 7.487, 15.144], [1.777, 9.07, 19.442], [3.192, 0.841, 15.354], [1.221, 10.357, 13.135], [4.68, 7.38, 17.776], [6.286, 1.962, 14.433], [7.307, 1.739, 16.474], [1.658, 1.8, 14.354], [6.452, 9.746, 16.5], [1.167, 3.916, 14.262], [9.781, 7.42, 17.708]]}, "run_times": ["melt and quench of 2 cells with the learned potential PET-MAD, 64 runs (164 atoms): 2,050 to 5,884 s each on 4 vCPUs (AMD EPYC, Intel Xeon).", "r²SCAN relaxation in VASP, 128 runs (164 atoms): 921 to 14,231 s each on 16 vCPUs (AMD EPYC, Intel Xeon).", "HSE06 single point in VASP, 4 runs (164 atoms): 1,206 to 1,840 s each on 16 vCPUs (AMD EPYC)."]}